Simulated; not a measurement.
{"formula": "Zn2SnO4", "space_group": "Cmmm", "property": "Bader charges", "method": {"name": "r²SCAN, with Bader's analysis of the density", "program": "our DFT code", "known_error": "In our tests on over 100 crystals, our DFT code's and VASP's mean charges of an element differed by 0.01 e in the median, and by about 0.3 e at most, in perchlorates, where our DFT code's match a calculation with all the electrons."}, "notes": ["A Bader charge is not an oxidation state: in a salt it's usually smaller, and in an alloy it also counts how the atoms share the space.", "Our own script averages the atoms' charges, and gives any maximum of the density on a bond between two like atoms of a non-metal or metalloid to those atoms.", "The values leave out spin–orbit coupling.", "The remaining notes are on the crystal's structure and ground state.", "The gap of an oxide of Zn, Cd, In or tetravalent Sn in r²SCAN is often half the real one."], "caution": "The crystal's structure or ground state is in some doubt; see the notes after the results.", "values": {"mean_charges_e": {"Zn": 1.31, "Sn": 2.55, "O": -1.29}, "mean_basin_volumes_Å3": {"Zn": 10.4, "Sn": 10.1, "O": 12.7}}, "structure": {"cell": {"a": 5.701, "b": 8.912, "c": 3.222}, "sites": [["Zn", "4i", 0, 0.163, 0], ["Sn", "2c", 0.5, 0, 0.5], ["O", "4g", 0.2533, 0, 0], ["O", "4j", 0, 0.2759, 0.5]], "relaxed_in": "r²SCAN", "starting_structure": "a guess, made by putting other elements into another crystal's structure, and relaxing or resizing it with learned potentials"}, "ground_state": {"method": "r²SCAN", "program": "our DFT code", "energy_above_hull_meV_per_atom": 51, "magnetic_order": "none"}, "notes_on_the_results": {"notes": ["The remaining notes are on the crystal's structure and ground state.", "Another structure of this formula, one from the Materials Project in space group Imma, lies 32 meV per atom below the crystal."]}, "run_times": {"this_property": ["Our DFT code, r²SCAN single point with Bader charges (7 atoms, 480 k-points): 6 s on 4 vCPUs (AMD EPYC)."]}}